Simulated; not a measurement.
{"formula": "Sm4MgRh", "space_group": "F-43m", "property": "Bader charges", "method": {"name": "r²SCAN, with Bader's analysis of the density", "program": "our DFT code", "known_error": "In our tests on ten compounds of lanthanides with 4f in the core, our DFT code's charge on the lanthanide was 0.03 to 0.08 e higher than VASP's, and no other element's differed by more."}, "notes": ["Sites are numbered by element in the order of the structure's list, and are given only where an element's atoms differ by 0.05 e or more.", "A Bader charge is not an oxidation state: in a salt it's usually smaller, and in an alloy it also counts how the atoms share the space.", "Our own script averages the atoms' charges, and gives any maximum of the density on a bond between two like atoms of a non-metal or metalloid to those atoms.", "Electrons between the atoms, as in an electride, count as an atom's unless the density has a maximum there.", "The remaining notes are on the crystal's structure and ground state.", "Sm is calculated as trivalent, with its 4f electrons held in the core, so their moment and levels are left out. Its PAW file is pslibrary's, regenerated with an added f projector that was set by agreement with VASP."], "structure": {"cell": {"a": 13.947}, "sites": [["Sm", "16e", 0.0964, 0.0964, 0.0964], ["Sm", "24f", 0.3135, 0, 0], ["Sm", "24g", 0.5622, 0.25, 0.25], ["Mg", "16e", 0.3289, 0.3289, 0.3289], ["Rh", "16e", 0.8918, 0.8918, 0.8918]], "relaxed_in": "r²SCAN", "starting_structure": "a calculated one from the Materials Project"}, "values": {"mean_charges_e": {"Sm": 0.74, "Mg": -0.65, "Rh": -2.19}, "charges_of_unlike_sites_e": {"Sm1": 1.02, "Sm2": 0.45, "Sm3": 0.84}, "mean_basin_volumes_Å3": {"Sm": 27.1, "Mg": 28.6, "Rh": 31.4}, "electrons_outside_the_atoms_per_formula_unit": 0.1}, "ground_state": {"method": "r²SCAN", "program": "our DFT code", "energy_above_hull_meV_per_atom": 0, "magnetic_order_without_4f_moments": "none"}, "notes_on_the_results": {"notes": ["The density has maxima away from the nuclei, whose 0.10 electrons per formula unit belong to no atom."]}, "run_times": {"this_property": ["Our DFT code, r²SCAN single point with Bader charges (24 atoms, 5×5×5 k-mesh): 2.1 min on 4 vCPUs (AMD EPYC)."]}}